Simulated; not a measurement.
{"formula": "CuAl", "space_group": "C2/m", "property": "dilute substitutional solute", "of": {"solute": "Ta"}, "method": {"name": "r²SCAN supercell, relaxed in a fixed cell and corrected for its strain", "program": "dft", "known_error": "In pure non-magnetic metals, plain r²SCAN missed 22 measured heats of solution by 0.13 eV on average and up to 0.5, 32 changes of volume by 0.6 Å³ and up to 3.8, with transition metals' the worst, and 18 bindings with a vacancy by 0.07 eV and up to 0.2, and all three heats at saturation were 0.3 to 0.7 eV too high; no compound was checked."}, "notes": ["One atom of Ta took the place of one of Al or Cu in a supercell of 80 atoms that repeats every 10.6 Å, and the atoms were relaxed in the fixed cell. Each of six unlike sites was calculated.", "An element's sites are numbered in the order in which the structure lists them."], "values": {"replaces": "Al", "site": ["Al", "4i", 0.1557, 0, 0.8499], "heat_of_solution_from_its_element_eV": 1.47, "chemical_potential_of_the_replaced_atom_for_that_heat_from_its_element_eV": -0.26, "heat_of_solution_at_saturation_eV": 2.25, "change_of_volume_Å3_per_solute_atom": 3.8}, "structure": {"cell": {"a": 11.989, "b": 4.064, "c": 6.859, "beta": 124.98}, "sites": [["Cu", "2a", 0, 0, 0], ["Cu", "4i", 0.1088, 0, 0.4455], ["Cu", "4i", 0.2579, 0, 0.2753], ["Al", "2d", 0, 0.5, 0.5], ["Al", "4i", 0.1557, 0, 0.8499], ["Al", "4i", 0.3773, 0, 0.7591]], "relaxed_in": "r²SCAN", "starting_structure": "a measured one from the Crystallography Open Database"}, "ground_state": {"method": "r²SCAN", "program": "dft", "energy_above_hull_meV_per_atom": 0, "magnetic_order": "none"}, "notes_on_the_results": {"notes": ["Its heat of solution on Al2 is 1.47 eV, counted from bcc Ta (space group Im-3m). That is for the growth of the host that favours the solute most, with a chemical potential, counted from the element at 0 K, of −0.26 eV for Al, in equilibrium with solid Cu₉Al₄ from the Materials Project. The heat would be 1.54 eV on Cu2, 1.82 eV on Al3, 2.01 eV on Cu3, 2.13 eV on Al1 and 2.27 eV on Cu1, in the growth that favours each. So those differences needn't be site preferences. The Ta prefers the site of Al2 to that of Cu2 by 0.17 eV where the host is grown poorest in Al, and the site of Cu2 to that of Al2 by 0.04 eV where it is poorest in Cu. At saturation the heat on Al2 is 2.25 eV, with chemical potentials, counted from the elements at 0 K, of −0.77 eV for Ta and −0.26 eV for Al, in equilibrium with solid Ta₂CuAl₃ from Alexandria and solid Cu₉Al₄ from the Materials Project. That heat depends on how stable solid Ta₂CuAl₃ really is, for which only a predicted structure was used. The higher the heat at saturation, the less dissolves.", "With the Ta on Al2, relaxing moves the nearest atoms: 6 Cu by up to 0.18 Å outwards; 4 Al by 0.05 Å inwards. The Ta ends 0.12 Å off the site, and as nearest neighbours has 6 Cu at 2.55 to 2.72 Å and 4 Al at 2.83 Å. By the cell's stress and the host's bulk modulus, each atom of Ta would swell the crystal by 3.8 Å³, or 28% of a mean atom's volume. The Ta has next to no moment.", "On Cu2 the Ta would change the volume by +12.8 Å³, and has 5 Cu at 2.61 to 3.10 Å and 7 Al at 2.62 to 2.70 Å. On Al3 it would change the volume by +4.8 Å³, and has 8 Cu at 2.54 to 2.84 Å and 3 Al at 2.82 to 2.99 Å. On Cu3 it would change the volume by +14.1 Å³, and has 7 Al at 2.54 to 2.75 Å and 4 Cu at 2.59 to 2.64 Å. On Al1 it would change the volume by +7.3 Å³, and has 6 Cu at 2.48 to 2.63 Å and 6 Al at 2.85 to 2.89 Å.", "No site between the atoms was calculated. Each cell was relaxed again after the Ta had been pushed 0.3 Å off its place, so that no symmetry could hold it. That gained no more than 0.02 eV. A lower form may still have been missed. Zero-point motion and the entropy of vibrations are left out."]}, "run_times": {"this_property": ["Choice of a supercell: 3 s on 16 vCPUs (AMD EPYC).", "r²SCAN single point (10 atoms, 1,176 k-points): 2.4 min on 4 vCPUs (Intel Xeon 6975P-C).", "r²SCAN single point, 14 runs: from 34 s (10 atoms, 1,176 k-points) to 5.8 min (80 atoms, 147 k-points) on 16 vCPUs (AMD EPYC), summing to 36 min.", "r²SCAN relaxation in a fixed cell, 18 runs (80 atoms, 16 k-points): from 39 s (4 steps) to 2.4 min (7 steps) on 16 vCPUs (AMD EPYC), summing to 28 min.", "Together these used 17 vCPU-hours.", "Its runs, timed or not, include those on the perfect crystal, but not any shared ones behind its elements' energies and its competing phases."]}}